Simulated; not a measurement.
{"formula": "FrLiSe", "space_group": "P4/nmm", "property": "relaxed structure and formation energy", "method": {"name": "r²SCAN+rVV10", "program": "dft", "known_error": "On compounds with a large volume per atom in our tests, it missed measured formation enthalpies by 0.06 eV per atom and volumes by 1.7% on average."}, "notes": ["A learned potential took the relaxation's first steps, and DFT finished it. No distortion of lower symmetry was looked for, except any that an order of spins or orbitals brings, so the crystal may be unstable against one.", "The values with spin–orbit coupling rest on a further run, with no atom moved. All the others leave it out.", "The hull is built from a list of measured and predicted phases of these elements, in the same method. Most of those were relaxed by a learned potential and then loosely by DFT, which in a few left the potential's cell as it was.", "The formation energy is relative to bcc Fr (a calculated form, as the solid has never been made), bcc Li and trigonal Se.", "Nearly all the compounds of Fr from which the hull is built are copies of like elements' compounds, so a missing competing phase is likelier than usual.", "Francium has no stable isotope, so this crystal is radioactive.", "The gap in r²SCAN+rVV10 is typically 20 to 30% too narrow, by our tests.", "With spin–orbit coupling a gap in r²SCAN+rVV10 is usually too narrow, so it needn't be nearer the real one than the gap without."], "values": {"formation_energy_eV_per_atom": -1.355, "energy_above_hull_meV_per_atom": 0, "band_gap_eV": 2.55, "gap_is_direct": false, "least_direct_gap_eV": 2.6, "density_g_per_cm3": 5.78, "volume_Å3_per_atom": 29.57, "magnetic_order": "none", "formation_energy_with_spin_orbit_eV_per_atom": -1.36, "band_gap_with_spin_orbit_eV": 2.4, "least_direct_gap_with_spin_orbit_eV": 2.45, "dimensions_of_bonding": 3, "is_polar": false, "nearest_neighbours_Å": {"Li–Se": 2.68, "Fr–Se": 3.62}, "neighbours": {"Fr": "6 Se (4 at 3.62, 1 at 4.03 and 1 at 4.11 Å) and 4 Li at 3.65 Å", "Li": "4 Se at 2.68 Å [LiSe₄ tetrahedron, angles 104 to 121°]", "Se": "4 Li at 2.68 Å and 6 Fr (4 at 3.62, 1 at 4.03 and 1 at 4.11 Å)"}, "shortest_distances_of_other_pairs_Å": {"Li–Li": 3.3}, "lowest_mixture_of_other_formulas": [{"formula": "Fr2Se", "space_group": "Pnma", "share_of_atoms": 0.5, "formation_energy_eV_per_atom": -1.234, "structure_is_by_analogy": true}, {"formula": "Li2Se", "space_group": "Fm-3m", "share_of_atoms": 0.5, "formation_energy_eV_per_atom": -1.42, "structure_is_from": "the Materials Project"}], "energy_above_that_mixture_meV_per_atom": -28}, "structure": {"origin_choice": 2, "cell": {"a": 4.668, "c": 8.143}, "sites": [["Fr", "2c", 0.25, 0.25, 0.344], ["Li", "2a", 0.75, 0.25, 0], ["Se", "2c", 0.25, 0.25, 0.8393]], "relaxed_in": "r²SCAN+rVV10", "before_relaxation": {"source": "a guess, made by putting other elements into another crystal's structure, with its cell estimated from like compounds, by learned potentials and a fit to DFT's volumes", "space_group": "P4/nmm", "origin_choice": 2, "cell": {"a": 4.754, "c": 7.97}, "sites": [["Fr", "2c", 0.25, 0.25, 0.3439], ["Li", "2a", 0.75, 0.25, 0], ["Se", "2c", 0.25, 0.25, 0.833]]}}, "notes_on_the_results": {"notes": ["Through its 4 Se, Li shares edges with 4 Li, and corners with 4 Li (Li–Se–Li 121°). That count leaves out Fr.", "The strongest bonds, judged by their lengths, form a three-dimensional network, which would be layers without the Fr–Se bonds of 4.03 Å or more.", "Another structure of this formula, one built by analogy with a form of NaLiSe, in space group Pnma, lies 27 meV per atom above the crystal.", "The relaxed crystal is itself among the listed phases, one built by analogy with a form of CsNaSe.", "No moments survive from a start with parallel spins.", "The band gap is indirect, from Z to Γ. The least direct gap lies at Γ."]}, "run_times": {"relaxation_and_ground_state": ["The learned potential PET-MAD, first guess at the structure, which DFT may not use (6 atoms): 8 s on 4 vCPUs (AMD EPYC).", "r²SCAN+rVV10 single point, 3 runs (6 atoms): from 11 s (36 k-points) to 34 s (75 k-points, spin-polarised) on 4 vCPUs (Intel Xeon), summing to 63 s.", "r²SCAN+rVV10 relaxation (6 atoms, 75 k-points, 7 steps): 72 s on 4 vCPUs (Intel Xeon).", "r²SCAN+rVV10 single point with band energies, 2 runs (6 atoms, 75 k-points): 12 s (bands at 12 k-points) and 15 s (bands at 59 k-points) on 4 vCPUs (Intel Xeon).", "r²SCAN+rVV10+SOC single point with band energies (6 atoms, 36 k-points, bands at 11 k-points): 46 s on 4 vCPUs (Intel Xeon).", "r²SCAN+rVV10+SOC single point with band energies (6 atoms, 36 k-points, with a search for the band edges over many further k-points): 97 s on 16 vCPUs (Intel Xeon).", "Together these used 40 vCPU-minutes."]}}